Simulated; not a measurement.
{"formula": "HoCo2In", "space_group": "Pmma", "property": "surface energy and work function", "of": {"face": "(1 0 1)", "terminations": ["Ho, with Co at 0.16 Å beneath it as cut", "Co, with In at 0.25 Å beneath it as cut"]}, "method": {"name": "r²SCAN on a slab", "program": "our DFT code", "known_error": "In our r²SCAN tests on four faces of Fe and Ni, work functions were 0.25 to 1.0 eV too low, and Fe's mean surface energy matched measurement; other magnets' are untested."}, "notes": ["The slab was started in the crystal's magnetic order, and no other was tried at the face.", "The surface stress is rough: in our test on one face of a metal, it went from 0.8 to 1.9 N/m with the mesh and the thickness.", "The moments are sizes, for each element's outermost atoms, however deep those lie. Each is within a sphere whose radius is about 0.4 of its atom's shortest bond, so a change in that bond at the face changes the value by that alone.", "The cut breaks 17.2 Ho–In (3.21 to 3.27 Å), 14.3 Ho–Co (2.69 to 3.14 Å), 11.5 Co–Co (2.42 to 2.76 Å), 2.9 Co–In (2.84 Å) and 2.9 In–In (3.26 Å) bonds per nm², for the two new faces together.", "The slab's two sides differ, so its energy and stress are their means, and any pair of numbers is in the order of the terminations.", "The slab is bare and stoichiometric. A learned potential (PET-OMat) chose its cut and starting positions, from which r²SCAN relaxed it, with its middle held. A reconstruction may have been missed, and no other thickness was tried.", "The remaining notes are on the crystal's structure and ground state.", "Ho is calculated as trivalent, with its 4f electrons held in the core, so their moment and levels are left out. Its PAW file is pslibrary's, regenerated with an added f projector that was set by agreement with VASP.", "r²SCAN puts the magnetic metals Cr, Fe and Co too low in energy beside many of their compounds, so one that has been made can seem unstable, most of all where that element is among its competing phases.", "r²SCAN can give a metal moments that are too large, or that the real one lacks, and can choose the wrong order."], "caution": "The crystal's structure or ground state is in some doubt; see the notes after the results.", "structure": {"cell": {"a": 4.958, "b": 3.982, "c": 7.231}, "sites": [["Ho", "2e", 0.25, 0, 0.2882], ["Co", "2b", 0, 0.5, 0], ["Co", "2e", 0.25, 0, 0.9161], ["In", "2f", 0.25, 0.5, 0.6461]], "relaxed_in": "r²SCAN", "starting_structure": "a calculated one from the Materials Project", "slab": {"atoms": 48, "thickness_A": 12.3, "surface_cell": {"a": 3.98, "b": 17.54, "gamma": 90.0}}}, "values": {"mean_surface_energy_J_per_m2": 1.54, "work_function_eV": [3.17, 4.19], "mean_tensile_surface_stress_averaged_over_directions_N_per_m": 1.8, "outer_atoms_move_out_from_slab_middle_A": [{"Ho": 0.06}, {"Co": -0.28}], "moment_within_spheres_of_topmost_atoms_μB": [{"Co": 1.58}, {"Co": 1.84}], "their_moment_within_spheres_in_the_crystal_μB": [{"Co": 1.89}, {"Co": 1.69}]}, "ground_state": {"method": "r²SCAN", "program": "our DFT code", "energy_above_hull_meV_per_atom": 4, "magnetic_order_without_4f_moments": "antiferromagnetic", "kind_of_order_is_decided_in_this_method": false}, "notes_on_the_results": {"notes": ["The remaining notes are on the crystal's structure and ground state.", "The magnetic order is undecided, since the lowest states are too close to rank with confidence."]}, "run_times": {"this_property": ["The learned potential PET-OMat, first guess at the structure, which DFT may not use (16 atoms): 7 s on 4 vCPUs (AMD EPYC).", "The learned potential PET-OMat, screening and relaxations of candidate slabs, 3 runs (at most 96 atoms): from 60 s (1 face) to 4.2 min (13 faces) on 16 vCPUs (AMD EPYC), summing to 7.2 min.", "Our DFT code, r²SCAN relaxation in a fixed cell, 4 runs (spin-polarised, cell with vacuum): from 53 s (16 atoms, 80 k-points, 4 steps) to 8.2 min (48 atoms, 30 k-points, 8 steps) on 16 vCPUs (AMD EPYC), summing to 17 min.", "Our DFT code, r²SCAN single point, 7 runs (spin-polarised): from 41 s (16 atoms, 770 k-points) to 12 min (48 atoms, 56 k-points, cell with vacuum) on 16 vCPUs (AMD EPYC), summing to 31 min.", "Together these used 15 vCPU-hours.", "These runs were for 4 cuts of its faces together."]}}